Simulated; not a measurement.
{"formula": "C18H20CuN6O14", "space_group": "P-1", "property": "orbital make-up of the electronic states", "method": {"name": "r²SCAN+rVV10, with Löwdin's projections of the states", "program": "our DFT code", "known_error": "In our tests on 61 crystals, our DFT code and VASP agreed within 0.05 eV on a centre and 1 point on a share nine times in ten, but another choice of orbitals often changes a share by 10 to 60% of itself, and typically moves a centre by 0.1 eV, or by 0.3 for an early metal's d and 0.7 for a metal's p."}, "notes": ["Our DFT code projects the states on free atoms' orbitals, made orthogonal by Löwdin's method, and our own script averages over energy, so counts and shares are approximate.", "A shell's centre is the mean energy of the middle 80% of its filled states, over all its element's atoms, and its marks are the means around their 10% and 90% points. Its count includes its share of the bonds, so a formally empty shell has one too.", "What a shell has below the lowest energy that is counted, as in the 2s bands of N, O and F, is left out, so its count can be short.", "Energies are from the valence-band top, and states are counted down to −12 eV. A shell may have gaps between its marks, so its centre is a mean and needn't be a level. Weight in a distant band can pull a mark far out, and the centre too.", "The shares of the highest filled and the lowest empty state are means over any states that are degenerate with them. Those within 0.3 eV can differ, since a flatter band nearby can outweigh that state.", "The rest of the states lies in shells that aren't named, such as most elements' outer s, or in no orbital, as between the atoms. Most metals' empty p shells aren't projected on, so their neighbours' counts and shares take in part of that weight.", "The remaining notes are on the crystal's structure and ground state.", "Without a U, the gap in r²SCAN+rVV10 of a compound with moments on an open d shell can be several times too narrow.", "r²SCAN+rVV10 can choose the wrong magnetic order, or give one to a crystal that really has none."], "caution": "The crystal's structure or ground state is in some doubt; see the notes after the results.", "values": {"filled_shells": {"Cu 3d": {"electrons_per_atom": 9.2, "centre_eV": -2.0, "lower_mark_eV": -4.5, "upper_mark_eV": -0.6}, "C 2p": {"electrons_per_atom": 2.6, "centre_eV": -5.55, "lower_mark_eV": -9.3, "upper_mark_eV": -1.9}, "O 2p": {"electrons_per_atom": 4.5, "centre_eV": -3.96, "lower_mark_eV": -8.6, "upper_mark_eV": -1.3}, "N 2p": {"electrons_per_atom": 2.3, "centre_eV": -7.9, "lower_mark_eV": -9.3, "upper_mark_eV": -4.8}, "H 1s": {"electrons_per_atom": 0.6, "centre_eV": -5.6, "lower_mark_eV": -8.8, "upper_mark_eV": -4.1}}, "shares_within_0.3_eV_of_the_valence_band_top_percent": {"O 2p": 59, "Cu 3d": 29, "C 2p": 7, "H 1s": 1, "the rest": 4}, "shares_within_0.3_eV_of_the_conduction_band_bottom_percent": {"O 2p": 43, "N 2p": 23, "C 2p": 19, "Cu 3d": 11, "the rest": 3}, "shares_of_the_highest_filled_state_percent": {"O 2p": 61, "Cu 3d": 30, "C 2p": 6, "H 1s": 1, "the rest": 4}, "shares_of_the_lowest_empty_state_percent": {"O 2p": 42, "N 2p": 24, "C 2p": 19, "Cu 3d": 10, "the rest": 3}, "other_spins_edge_below_the_valence_band_top_eV": 0.25, "other_spins_edge_above_the_conduction_band_bottom_eV": 0.03, "top_and_bottom_have_opposite_spins": true}, "structure": {"cell": {"a": 6.748, "b": 7.777, "c": 10.937, "alpha": 77.42, "beta": 86.31, "gamma": 75.26}, "sites": [["Cu", "1a", 0, 0, 0], ["C", "2i", 0.0271, 0.6364, 0.7522], ["C", "2i", 0.1082, 0.0842, 0.7368], ["C", "2i", 0.2708, 0.1688, 0.7654], ["C", "2i", 0.2814, 0.1509, 0.3536], ["C", "2i", 0.3081, 0.1858, 0.8899], ["C", "2i", 0.3889, 0.229, 0.6657], ["C", "2i", 0.475, 0.2676, 0.899], ["C", "2i", 0.4055, 0.6776, 0.2009], ["C", "2i", 0.4506, 0.6958, 0.3185], ["O", "2i", 0.0171, 0.9641, 0.1782], ["O", "2i", 0.099, 0.0635, 0.627], ["O", "2i", 0.2122, 0.1286, 0.9879], ["O", "2i", 0.1907, 0.5683, 0.4109], ["O", "2i", 0.3939, 0.3285, 0.0952], ["O", "2i", 0.3528, 0.6844, 0.5238], ["O", "2i", 0.2868, 0.7261, 0.962], ["N", "2i", 0.0577, 0.2281, 0.3615], ["N", "2i", 0.3248, 0.6457, 0.4235], ["N", "2i", 0.5299, 0.2906, 0.0189], ["H", "2i", -0.0112, 0.1185, 0.3732], ["H", "2i", -0.0328, 0.5174, 0.7593], ["H", "2i", -0.0191, 0.6976, 0.8331], ["H", "2i", 0.0219, 0.2826, 0.4396], ["H", "2i", 0.1931, 0.6003, 0.7431], ["H", "2i", 0.3104, 0.0925, 0.2706], ["H", "2i", 0.3264, 0.0463, 0.4378], ["H", "2i", 0.3617, 0.2576, 0.3458], ["H", "2i", 0.2808, 0.6209, 0.1865], ["H", "2i", 0.3563, 0.2152, 0.5735]], "relaxed_in": "r²SCAN+rVV10", "starting_structure": "a measured one from the Crystallography Open Database"}, "ground_state": {"method": "r²SCAN+rVV10", "program": "our DFT code", "energy_above_hull_meV_per_atom": 399, "magnetic_order": "ferromagnetic", "kind_of_order_is_decided_in_this_method": false}, "notes_on_the_results": {"notes": ["The remaining notes are on the crystal's structure and ground state.", "The crystal's relaxation moved far from the starting structure.", "Its volume ends 8% smaller and its cell's b ends 8% shorter than in the measured structure from which it began. The calculation leaves out thermal and zero-point expansion.", "The magnetic order is undecided, since the lowest states are too close to rank with confidence."]}, "run_times": {"this_property": ["Our DFT code, r²SCAN+rVV10 single point with density of states (59 atoms, 48 k-points, 432-point k-mesh for the density of states, spin-polarised): 7.7 min on 16 vCPUs (Intel Xeon)."]}}